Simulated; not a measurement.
{"formula": "TiTaCu2Si4", "space_group": "P4mm", "property": "electric field gradients and quadrupole couplings", "method": {"name": "r²SCAN", "program": "dft", "known_error": "In our tests on 74 crystals, 83 quadrupole couplings of various elements lay typically 10% from the measured ones, and within 25% four times in five, though small ones can be far off."}, "notes": ["The gradients are for atoms at rest. Vzz is the tensor's principal value of largest size. A coupling is the size of eQVzz/h, for the isotope's tabulated quadrupole moment Q (Stone, IAEA, INDC(NDS)-0833, 2021). A site's number counts its element's sites in the structure's order.", "Spin–orbit coupling is left out, which can move the gradients at and beside Ta. In our tests it moved some heavy elements' by next to nothing, and Bi's in Bi₂Se₃ by over half."], "caution": "Some of these results are doubtful; see the notes after them.", "structure": {"cell": {"a": 3.559, "c": 8.665}, "sites": [["Ti", "1a", 0, 0, 0], ["Ta", "1b", 0.5, 0.5, 0.4562], ["Cu", "2c", 0.5, 0, 0.7352], ["Si", "1a", 0, 0, 0.5513], ["Si", "1b", 0.5, 0.5, 0.9213], ["Si", "2c", 0.5, 0, 0.2257]], "relaxed_in": "r²SCAN", "starting_structure": "a calculated one from the Open Quantum Materials Database"}, "values": {"sites": {"Ti": {"Vzz_1e21_V_per_m2": -0.57, "asymmetry": 0.0, "isotope": "49Ti", "quadrupole_coupling_size_MHz": 3.38, "highest_NQR_line_MHz": 0.725}, "Ta": {"Vzz_1e21_V_per_m2": -6.3, "asymmetry": 0.0, "isotope": "181Ta", "quadrupole_coupling_size_MHz": 483, "highest_NQR_line_MHz": 104}, "Cu": {"Vzz_1e21_V_per_m2": 1.53, "asymmetry": 0.21, "Vzz_axis": "along c", "isotope": "63Cu", "quadrupole_coupling_size_MHz": 8.12, "highest_NQR_line_MHz": 4.09}, "Si1": {"Vzz_1e21_V_per_m2": 3.4, "asymmetry": 0.0}, "Si2": {"Vzz_1e21_V_per_m2": 4.4, "asymmetry": 0.0}, "Si3": {"Vzz_1e21_V_per_m2": -3.06, "asymmetry": 0.03}}}, "ground_state": {"method": "r²SCAN", "program": "dft", "energy_above_hull_meV_per_atom": 0, "magnetic_order": "none"}, "notes_on_the_results": {"notes": ["By Löwdin's projections, Cu's d orbitals hold 9.69 electrons, and dxy + dx²−y² − (dxz + dyz)/2 − dz² is +0.03, with z along the axis of Vzz. These counts move charge from anions to cations, so they compare only between sites with like neighbours, and to about 0.03 electron. A positive imbalance makes Vzz more positive, but uneven p orbitals, which aren't counted, often outweigh it.", "At Ti, Ta, Si1, Si2 and Si3, a coarser mesh of k-points may change the gradient by up to a quarter, or by 0.04 × 10²¹ V/m² where it is small."]}, "run_times": {"this_property": ["r²SCAN single point with electric field gradients (8 atoms, 3,584 k-points): 9 s on 16 vCPUs (AMD EPYC).", "r²SCAN single point with electric field gradients (8 atoms, 1,620 k-points): 29 s on 4 vCPUs (AMD EPYC).", "r²SCAN single point (8 atoms, 784 k-points): 22 s on 4 vCPUs (AMD EPYC).", "Together these used 5.8 vCPU-minutes."]}}